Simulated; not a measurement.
{"formula": "CsTl2CdCl5", "space_group": "I4/mcm", "property": "relaxed structure and formation energy", "method": {"name": "r²SCAN+rVV10", "program": "our DFT code"}, "notes": ["A learned potential took the relaxation's first steps, and DFT finished it. No distortion of lower symmetry was looked for, except any that an order of spins or orbitals brings, so the crystal may be unstable against one.", "The values with spin–orbit coupling rest on a further run, with no atom moved. All the others leave it out. In our tests on six compounds, our DFT code and VASP differed by 0.01 eV per atom on average in the coupling's effect on the formation energy.", "The hull is built from a list of measured and predicted phases of these elements, in the same method. Most of those were relaxed by a learned potential and then loosely by DFT, which in a few left the potential's cell as it was.", "Without spin–orbit coupling, which lowers free atoms of Tl, Pb, Bi and Po, the cohesive energy is too high.", "A label such as Cl1 counts that element's sites, in the structure's order.", "The formation energy is relative to bcc Cs, hcp Tl, hcp Cd and Cl₂ molecules.", "Our list of phases has no other structure of this formula, so none was compared.", "Without spin–orbit coupling, the gap in r²SCAN+rVV10 of a halide of Tl or Pb is typically about 10% too narrow."], "values": {"formation_energy_eV_per_atom": -1.546, "energy_above_hull_meV_per_atom": 29, "cohesive_energy_eV_per_atom": 3.03, "band_gap_eV": 3.14, "gap_is_direct": true, "least_direct_gap_eV": 3.14, "density_g_per_cm3": 5.13, "volume_Å3_per_atom": 29.9, "magnetic_order": "none", "formation_energy_with_spin_orbit_eV_per_atom": -1.505, "band_gap_with_spin_orbit_eV": 3.05, "least_direct_gap_with_spin_orbit_eV": 3.05, "dimensions_of_bonding": 3, "is_polar": false, "nearest_neighbours_Å": {"Cd–Cl": 2.46, "Tl–Cl": 3.11, "Cs–Cl": 3.54}, "neighbours": {"Cs": "10 Cl (8 at 3.54 and 2 at 3.76 Å)", "Tl": "8 Cl (2 at 3.11, 2 at 3.19 and 4 at 3.47 Å) and 1 Tl at 3.77 Å", "Cd": "4 Cl at 2.46 Å [CdCl₄ tetrahedron, angles 101 to 114°]", "Cl1": "4 Tl at 3.19 Å and 2 Cs at 3.76 Å", "Cl2": "1 Cd at 2.46 Å, 3 Tl (1 at 3.11 and 2 at 3.47 Å) and 2 Cs at 3.54 Å"}, "lowest_mixture_of_other_formulas": [{"formula": "CsCdCl3", "space_group": "P6_3/mmc", "share_of_atoms": 0.556, "formation_energy_eV_per_atom": -1.864, "structure_is_from": "the Materials Project"}, {"formula": "TlCl", "space_group": "Pm-3m", "share_of_atoms": 0.444, "formation_energy_eV_per_atom": -1.214, "structure_is_from": "the Materials Project"}], "energy_above_that_mixture_meV_per_atom": 29}, "structure": {"cell": {"a": 8.457, "c": 15.054}, "sites": [["Cs", "4a", 0, 0, 0.25], ["Tl", "8h", 0.1575, 0.6575, 0], ["Cd", "4b", 0, 0.5, 0.25], ["Cl", "4c", 0, 0, 0], ["Cl", "16l", 0.1595, 0.6595, 0.3537]], "relaxed_in": "r²SCAN+rVV10", "before_relaxation": {"source": "a calculated one from the Alexandria database", "space_group": "I4/mcm", "cell": {"a": 8.777, "c": 15.46}, "sites": [["Cs", "4a", 0, 0, 0.25], ["Tl", "8h", 0.1689, 0.6689, 0], ["Cd", "4b", 0, 0.5, 0.25], ["Cl", "4c", 0, 0, 0], ["Cl", "16l", 0.1545, 0.6545, 0.3529]]}}, "notes_on_the_results": {"notes": ["Through its 8 Cl, Tl shares faces with 5 Tl, edges with 2 Cd, and corners with 2 Tl and 2 Cd. Through its 4 Cl, Cd shares edges with 4 Tl, and corners with 4 Tl. That count leaves out Cs.", "No moments survive from a start with parallel spins.", "The band gap is direct, at the zone-boundary point k = (0, 0, 1). Here k is in the reciprocal axes of the conventional cell."], "on_the_method": {"known_error": "On compounds with a large volume per atom in our tests, it missed measured formation enthalpies by 0.06 eV per atom and volumes by 1.7% on average. Its competing phases and elements may have used any of our builds. Put on one zero, their energies agreed within 0.13 meV per atom in nine of ten, but about one magnetic run in fifty ended in another state."}}, "run_times": {"relaxation_and_ground_state": ["The learned potential PET-MAD, first guess at the structure, which DFT may not use (18 atoms): 8 s on 4 vCPUs (AMD EPYC).", "Our DFT code, r²SCAN+rVV10 single point, 2 runs (18 atoms, 16 k-points): 15 s and 23 s (spin-polarised) on 4 vCPUs (Intel Xeon).", "Our DFT code, r²SCAN+rVV10 relaxation (18 atoms, 16 k-points, 6 steps): 35 s on 4 vCPUs (Intel Xeon).", "Our DFT code, r²SCAN+rVV10 relaxation (18 atoms, 75 k-points, 2 steps): 7 s on 16 vCPUs (Intel Xeon).", "Our DFT code, r²SCAN+rVV10 single point with band energies (18 atoms, 16 k-points, bands at 38 k-points): 11 s on 16 vCPUs (Intel Xeon).", "Our DFT code, r²SCAN+rVV10 single point with band energies, 2 runs (18 atoms, 16 k-points): 19 s (bands at 6 k-points) and 29 s (bands at 11 k-points) on 4 vCPUs (Intel Xeon).", "Our DFT code, r²SCAN+rVV10+SOC single point with band energies (18 atoms, 16 k-points, bands at 9 k-points): 25 s on 16 vCPUs (Intel Xeon).", "Together these used 20 vCPU-minutes."]}}